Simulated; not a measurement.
{"series": "surface segregation, as the cover changes (dopant: N; crystal: Ge; face: (001)-2×1; in a cell of four dimers)", "what_changes": "the cover", "about": "These values are gathered from the members' own records, and the series may have further members that aren't given here. A pair of members is compared in the methods that have both. The methods disagree on it if two put it in opposite orders, each by more than any stated margin, and it's otherwise too close to tell if one is within that margin. Signs are counted likewise. A percentage is null where the mean size is within the margin. Agreement between methods doesn't show that they're right.", "quantities": [{"quantity": "the segregation energy from a deep layer to the lowest site in the outermost layer of the atoms that it replaces, with any cover left in place, in eV", "methods_and_checks": ["Plane-wave PAW DFT on slabs in the DFT code, with no zero-point terms. The structures were relaxed with r²SCAN+rVV10, and any other method is a single point on those. This sort of step missed our check against measurements. Against 6 measured segregation enthalpies on Si(001) and Ge(001), r²SCAN+rVV10 was off by 0.29 eV on average (53% of their mean size), and too low in 4. On the same structures the error was 0.30 eV (53%) in HSE06-D3(BJ), 0.26 eV (47%) in rev-vdW-DF2, 0.28 eV (51%) in RPBE. Of 9 differences over 0.3 eV between those cases, r²SCAN+rVV10 had the right sign in 8, and was off by 0.39 eV (72%) on average. The references are all one laboratory's, from growth that may not have reached equilibrium, and no compound was checked. RPBE has no dispersion term, so can put a state that dispersion binds, as it does a large adsorbed molecule, far too high. The methods' agreement is therefore also counted without it. "], "members": [{"member": "Cl", "note": "Its own record lists a doubt. On a finer k-mesh, r²SCAN+rVV10 gives 0.78 eV.", "r²SCAN+rVV10": 0.73, "HSE06-D3(BJ)": 0.57}, {"member": "H", "note": "Its own record lists a doubt. On a finer k-mesh, r²SCAN+rVV10 gives -1.36 eV.", "r²SCAN+rVV10": -1.48, "HSE06-D3(BJ)": -1.59, "rev-vdW-DF2": -1.39, "RPBE": -1.43}, {"member": "none", "note": "Its own record lists a doubt. The program warned of one of its states in HSE06-D3(BJ).", "r²SCAN+rVV10": -1.87, "HSE06-D3(BJ)": -1.84, "rev-vdW-DF2": -1.57, "RPBE": -1.6}]}, {"quantity": "the segregation energy from a deep layer to the lowest site in the second outermost layer of the atoms that it replaces, with any cover left in place, in eV", "methods_and_checks": ["Plane-wave PAW DFT on slabs in the DFT code, with no zero-point terms. The structures were relaxed with r²SCAN+rVV10, and any other method is a single point on those. This sort of step missed our check against measurements. Against 6 measured segregation enthalpies on Si(001) and Ge(001), r²SCAN+rVV10 was off by 0.29 eV on average (53% of their mean size), and too low in 4. On the same structures the error was 0.30 eV (53%) in HSE06-D3(BJ), 0.26 eV (47%) in rev-vdW-DF2, 0.28 eV (51%) in RPBE. Of 9 differences over 0.3 eV between those cases, r²SCAN+rVV10 had the right sign in 8, and was off by 0.39 eV (72%) on average. The references are all one laboratory's, from growth that may not have reached equilibrium, and no compound was checked. RPBE has no dispersion term, so can put a state that dispersion binds, as it does a large adsorbed molecule, far too high. The methods' agreement is therefore also counted without it. "], "members": [{"member": "Cl", "note": "Its own record lists a doubt. On a finer k-mesh, r²SCAN+rVV10 gives -0.72 eV.", "r²SCAN+rVV10": -0.77, "HSE06-D3(BJ)": -0.93, "rev-vdW-DF2": -0.52, "RPBE": -0.55}, {"member": "H", "note": "Its own record lists a doubt. On a finer k-mesh, r²SCAN+rVV10 gives -0.73 eV. The program warned of one of its states in rev-vdW-DF2.", "r²SCAN+rVV10": -0.77, "HSE06-D3(BJ)": -0.96, "rev-vdW-DF2": -0.53, "RPBE": -0.57}, {"member": "none", "note": "Its own record lists a doubt. On a finer k-mesh, r²SCAN+rVV10 gives -0.95 eV.", "HSE06-D3(BJ)": -1.14, "rev-vdW-DF2": -0.93, "RPBE": -0.92}]}, {"quantity": "the segregation energy from a deep layer to a bare top site, whose covering atom goes to the gas as half a molecule, in eV", "methods_and_checks": ["Plane-wave PAW DFT on slabs in the DFT code, with no zero-point terms. The structures were relaxed with r²SCAN+rVV10, and any other method is a single point on those. This sort of step missed our check against measurements. Against 6 measured segregation enthalpies on Si(001) and Ge(001), r²SCAN+rVV10 was off by 0.29 eV on average (53% of their mean size), and too low in 4. On the same structures the error was 0.30 eV (53%) in HSE06-D3(BJ), 0.26 eV (47%) in rev-vdW-DF2, 0.28 eV (51%) in RPBE. Of 9 differences over 0.3 eV between those cases, r²SCAN+rVV10 had the right sign in 8, and was off by 0.39 eV (72%) on average. The references are all one laboratory's, from growth that may not have reached equilibrium, and no compound was checked. RPBE has no dispersion term, so can put a state that dispersion binds, as it does a large adsorbed molecule, far too high. The methods' agreement is therefore also counted without it. "], "members": [{"member": "Cl", "note": "Its own record lists a doubt. On a finer k-mesh, r²SCAN+rVV10 gives 0.24 eV.", "r²SCAN+rVV10": 0.2, "HSE06-D3(BJ)": 0.04, "rev-vdW-DF2": 0.33, "RPBE": -0.1}, {"member": "H", "note": "Its own record lists a doubt. On a finer k-mesh, r²SCAN+rVV10 gives -1.16 eV.", "r²SCAN+rVV10": -1.2, "HSE06-D3(BJ)": -1.37, "rev-vdW-DF2": -1.0, "RPBE": -1.17}], "agreement": {"margin": 0.03, "all methods but RPBE": {"on_each_member's_sign": {"agree": 2, "disagree": 0}, "on_each_pair's_order": {"agree": 1, "disagree": 0}}, "all methods": {"on_each_member's_sign": {"agree": 1, "disagree": 1}, "on_each_pair's_order": {"agree": 1, "disagree": 0}}, "HSE06-D3(BJ) against r²SCAN+rVV10": {"on_each_member's_sign": {"agree": 2, "disagree": 0}, "on_each_pair's_order": {"agree": 1, "disagree": 0}, "mean_difference": -0.165, "mean_absolute_difference_as_percent_of_the_mean_size": 23.6, "mean_absolute_difference_in_changes_between_members_as_percent_of_their_mean_size": 0.7}, "rev-vdW-DF2 against r²SCAN+rVV10": {"on_each_member's_sign": {"agree": 2, "disagree": 0}, "on_each_pair's_order": {"agree": 1, "disagree": 0}, "mean_difference": 0.165, "mean_absolute_difference_as_percent_of_the_mean_size": 23.6, "mean_absolute_difference_in_changes_between_members_as_percent_of_their_mean_size": 5.0}, "RPBE against r²SCAN+rVV10": {"on_each_member's_sign": {"agree": 1, "disagree": 1}, "on_each_pair's_order": {"agree": 1, "disagree": 0}, "mean_difference": -0.135, "mean_absolute_difference_as_percent_of_the_mean_size": 23.6, "mean_absolute_difference_in_changes_between_members_as_percent_of_their_mean_size": 23.6}}}]}